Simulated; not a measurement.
{"formula": "Ca2NbNi3As4", "space_group": "P-4m2", "property": "relaxed structure and formation energy", "method": {"name": "r²SCAN", "program": "dft", "known_error": "On compounds other than oxides and halides in our tests, it missed measured formation enthalpies by 0.06 eV per atom and volumes by 1.6% on average. Its competing phases and elements may have used any of our builds. Put on one zero, their energies agreed within 0.13 meV per atom in nine of ten, but about one magnetic run in fifty ended in another state."}, "notes": ["A learned potential took the relaxation's first steps, and DFT finished it. No distortion of lower symmetry was looked for, except any that an order of spins or orbitals brings, so the crystal may be unstable against one.", "The hull is built from a list of measured and predicted phases of these elements, in the same method. Most of those were relaxed by a learned potential and then loosely by DFT, which in a few left the potential's cell as it was.", "In our tests the cohesive energies of 22 transition metals missed by 0.4 eV per atom on average, and a compound carries its elements' errors in proportion.", "The states at the Fermi level are averaged over about 0.1 eV.", "A label such as Ni1 counts that element's sites, in the structure's order.", "Our list of phases has no other structure of this formula, so none was compared."], "values": {"formation_energy_eV_per_atom": -0.718, "energy_above_hull_meV_per_atom": 80, "cohesive_energy_eV_per_atom": 4.32, "band_gap_eV": 0.0, "states_at_fermi_level_per_eV_per_atom": 0.5, "unenhanced_sommerfeld_coefficient_mJ_per_K2_per_mol_of_atoms": 1.17, "density_g_per_cm3": 6.25, "volume_Å3_per_atom": 17.24, "magnetic_order": "none", "dimensions_of_bonding": 3, "is_polar": false, "nearest_neighbours_Å": {"Ni–As": 2.37, "Nb–As": 2.56, "Ca–As": 3.1}, "neighbours": {"Ca": "8 As (4 at 3.10 and 4 at 3.17 Å) and 4 Ni at 3.14 Å", "Nb": "4 As at 2.56 Å and 4 Ni at 2.92 Å [NbAs₄ tetrahedron]", "Ni1": "4 As at 2.56 Å and 4 Nb at 2.92 Å [NiAs₄ tetrahedron]", "Ni2": "5 As (4 at 2.37 and 1 at 2.38 Å) [distorted NiAs₅ square pyramid]", "As1 and As2": "4 Ni at 2.37 Å and 4 Ca at 3.10 Å", "As3": "3 Ni (1 at 2.38 and 2 at 2.56 Å), 2 Nb at 2.56 Å and 4 Ca at 3.17 Å"}, "shortest_distances_of_other_pairs_Å": {"Ca–Nb": 3.43, "Ni–Ni": 3.73}, "lowest_mixture_of_other_formulas": [{"formula": "CaNi3As2", "space_group": "C2/m", "share_of_atoms": 0.6, "formation_energy_eV_per_atom": -0.635, "structure_is_from": "Alexandria"}, {"formula": "CaAs", "space_group": "P-62m", "share_of_atoms": 0.2, "formation_energy_eV_per_atom": -1.288, "structure_is_from": "the Materials Project"}, {"formula": "NbAs", "space_group": "I4_1md", "share_of_atoms": 0.2, "formation_energy_eV_per_atom": -0.792, "structure_is_from": "the Materials Project"}], "energy_above_that_mixture_meV_per_atom": 80}, "structure": {"cell": {"a": 4.132, "c": 10.097}, "sites": [["Ca", "2g", 0, 0.5, 0.2711], ["Nb", "1a", 0, 0, 0], ["Ni", "1b", 0.5, 0.5, 0], ["Ni", "2g", 0, 0.5, 0.6149], ["As", "1c", 0.5, 0.5, 0.5], ["As", "1d", 0, 0, 0.5], ["As", "2g", 0, 0.5, 0.8511]], "relaxed_in": "r²SCAN", "before_relaxation": {"source": "a calculated one from the Alexandria database", "space_group": "P-4m2", "cell": {"a": 4.151, "c": 10.239}, "sites": [["Ca", "2g", 0, 0.5, 0.2685], ["Nb", "1a", 0, 0, 0], ["Ni", "1b", 0.5, 0.5, 0], ["Ni", "2g", 0, 0.5, 0.6181], ["As", "1c", 0.5, 0.5, 0.5], ["As", "1d", 0, 0, 0.5], ["As", "2g", 0, 0.5, 0.8516]]}}, "notes_on_the_results": {"notes": ["Through its 8 As, Ca shares faces with 4 Ca and 5 Ni, edges with 4 Ca, 2 Nb and 2 Ni, and corners with 4 Ca, 4 Nb and 8 Ni. Through its 4 As, Nb shares edges with 4 Ca and 4 Ni, and corners with 8 Ca, 4 Nb (Nb–As–Nb 108°) and 4 Ni. Through its 4 As, Ni1 shares edges with 4 Ca and 4 Nb, and corners with 8 Ca and 8 Ni (Ni–As–Ni 108 to 126°). Through its 5 As, Ni2 shares faces with 5 Ca, edges with 4 Ni, and corners with 4 Ca, 2 Nb and 6 Ni (Ni–As–Ni 121 to 126°).", "The formation energy is relative to fcc Ca, bcc Nb, ferromagnetic fcc Ni and black As (not its usual form).", "No lower state came from starting with parallel or opposed spins. The first, coarse run had moments, which died in the relaxation."]}, "run_times": {"relaxation_and_ground_state": ["The learned potential PET-OMat, first guess at the structure, which DFT may not use (10 atoms): 11 s on 4 vCPUs (AMD EPYC).", "r²SCAN single point, 10 runs: from 26 s (10 atoms, 64 k-points, spin-polarised) to 2.3 min (20 atoms, 98 k-points, spin-polarised, light settings) on 4 vCPUs (Intel Xeon), summing to 11 min.", "r²SCAN single point (20 atoms, 128 k-points, spin-polarised, light settings): 61 s on 16 vCPUs (Intel Xeon).", "r²SCAN relaxation, 2 runs (10 atoms, 256 k-points, spin-polarised, 5 steps): 33 to 39 s each on 16 vCPUs (Intel Xeon).", "r²SCAN single point with band energies (10 atoms, 256 k-points, bands at 144 k-points): 21 s on 16 vCPUs (Intel Xeon).", "Together these used 85 vCPU-minutes."]}}